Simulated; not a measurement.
{"formula": "PtS2", "space_group": "P-3m1", "property": "band gap under pressure", "method": {"name": "r²SCAN+rVV10, from cells of slightly less and more volume with the shape and atoms relaxed, at 0 K", "program": "dft", "known_error": "In our tests of r²SCAN on nine mostly stiff crystals without moments, the gap's dE/d ln V was on average 1.0 eV from the measured one and its dE/dP 7 meV per GPa, though a soft crystal's error per GPa can be many times that."}, "notes": ["Its molecules, chains or layers are only weakly bound to one another, so the modulus, and any slope per GPa, is rough.", "The slopes leave out spin–orbit coupling, which can change them."], "caution": "The crystal's structure or ground state is in some doubt; see the notes after the results.", "structure": {"cell": {"a": 3.552, "c": 5.127}, "sites": [["Pt", "1a", 0, 0, 0], ["S", "2d", "1/3", "2/3", 0.2391]], "relaxed_in": "r²SCAN+rVV10", "starting_structure": "a measured one from the Crystallography Open Database"}, "values": {"gap_slope_with_pressure_meV_per_GPa": null, "gap_slope_with_log_volume_eV": null, "least_direct_gap_slope_with_log_volume_eV": 3.38, "hydrostatic_bulk_modulus_GPa": 23.7}, "ground_state": {"method": "r²SCAN+rVV10", "program": "dft", "energy_above_hull_meV_per_atom": 0, "band_gap_eV": 0.78, "band_gap_with_spin_orbit_eV": 0.83, "magnetic_order": "none"}, "notes_on_the_results": {"notes": ["With 2% less and more volume (steps of 0.02 in ln V), and the shape and atoms relaxed, the pressure changes by +0.52 and −0.43 GPa, which is a bulk modulus of 23.7 GPa. Each 1% of volume changes a by −0.02% and c by 1.03%.", "The r²SCAN+rVV10 gap changes by −138 meV when squeezed and by +103 meV when stretched. Those make no single slope, as the top of the valence bands moves to another k-point when squeezed. The squeezed side alone gives a dE/d ln V of 6.89 eV and the stretched side 5.15, and neither counts as a result.", "The least direct gap changes by −64 meV when squeezed and by +72 meV when stretched, so its dE/d ln V is 3.38 eV and its dE/dP is −142.8 meV per GPa.", "The remaining notes are on the crystal's structure and ground state.", "At its size, the gap in r²SCAN+rVV10 is typically 20 to 40% too narrow, by our tests, and can be under half the real one."]}, "run_times": {"this_property": ["r²SCAN+rVV10 relaxation in a fixed cell, 5 runs (3 atoms, 864 k-points): from 4 s to 8 s (both of those: 1 step) on 4 vCPUs (AMD EPYC), summing to 32 s.", "r²SCAN+rVV10 single point with band energies, 3 runs (3 atoms): from 3 s to 4 s (both of those: 450 k-points, bands at 64 k-points) on 4 vCPUs (AMD EPYC), summing to 10 s.", "Together these used 2.8 vCPU-minutes."]}}